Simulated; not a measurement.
{"formula": "Cs2Na2ThO4", "space_group": "C2/m", "property": "orbital make-up of the electronic states", "method": {"name": "r²SCAN, with Löwdin's projections of the states", "program": "our DFT code", "known_error": "In our tests on 61 crystals, our DFT code and VASP agreed within 0.05 eV on a centre and 1 point on a share nine times in ten, but another choice of orbitals often changes a share by 10 to 60% of itself, and typically moves a centre by 0.1 eV, or by 0.3 for an early metal's d and 0.7 for a metal's p."}, "notes": ["Our DFT code projects the states on free atoms' orbitals, made orthogonal by Löwdin's method, and our own script averages over energy, so counts and shares are approximate.", "A shell's centre is the mean energy of the middle 80% of its filled states, over all its element's atoms, and its marks are the means around their 10% and 90% points. Its count includes its share of the bonds, so a formally empty shell has one too.", "What a shell has below the lowest energy that is counted, as in the 2s bands of N, O and F, is left out, so its count can be short.", "Energies are from the valence-band top, and states are counted down to −12 eV, or −17 for Cs 5p. A shell may have gaps between its marks, so its centre is a mean and needn't be a level. Weight in a distant band can pull a mark far out, and the centre too.", "The shares of the highest filled and the lowest empty state are means over any states that are degenerate with them. Those within 0.3 eV can differ, since a flatter band nearby can outweigh that state.", "In reality the 5f states of Th are much changed by spin–orbit coupling and by correlation, which are left out, so their figures are only a rough guide.", "The empty d shell of Cs isn't projected on, so the other atoms' shares take in part of that weight.", "The d shell of Th is wide enough to take in part of the neighbours' states, so its weight in the filled states can be too high.", "The f shell of Th is empty in the free atom, so its count is mixed in from other states, and its weight in the filled states depends much on the projection.", "These states are calculated without spin–orbit coupling, which would split Cs 5p, Th 5f and Th 6d.", "The remaining notes are on the crystal's structure and ground state.", "The gap in r²SCAN is typically 20 to 30% too narrow, by our tests.", "With spin–orbit coupling a gap in r²SCAN is usually too narrow, so it needn't be nearer the real one than the gap without."], "caution": "Some of these results are doubtful; see the notes after them.", "structure": {"cell": {"a": 13.729, "b": 3.803, "c": 9.569, "beta": 131.4}, "sites": [["Cs", "4i", 0.1627, 0, 0.7604], ["Na", "4i", 0.3474, 0, 0.6216], ["Th", "2a", 0, 0, 0], ["O", "4i", 0.199, 0, 0.2953], ["O", "4i", 0.4409, 0, 0.0847]], "relaxed_in": "r²SCAN", "starting_structure": "a calculated one from the Alexandria database"}, "values": {"filled_shells": {"Cs 5p": {"electrons_per_atom": 5.9, "centre_eV": -8.1, "lower_mark_eV": -8.8, "upper_mark_eV": -7.6}, "Th 6d": {"electrons_per_atom": 1.5, "centre_eV": -1.8, "lower_mark_eV": -3.0, "upper_mark_eV": -0.8}, "Th 5f": {"electrons_per_atom": 0.7, "centre_eV": -0.79, "lower_mark_eV": -1.7, "upper_mark_eV": -0.2}, "O 2p": {"electrons_per_atom": 5.1, "centre_eV": -1.05, "lower_mark_eV": -2.1, "upper_mark_eV": -0.3}}, "shares_within_0.3_eV_of_the_valence_band_top_percent": {"O 2p": 84, "Th 5f": 5, "the rest": 10}, "shares_within_0.3_eV_of_the_conduction_band_bottom_percent": {"O 2p": 6, "Th 5f": 1, "the rest": 94}, "shares_of_the_highest_filled_state_percent": {"O 2p": 86, "Th 5f": 4, "the rest": 10}, "shares_of_the_lowest_empty_state_percent": {"O 2p": 4, "the rest": 96}}, "ground_state": {"method": "r²SCAN", "program": "our DFT code", "energy_above_hull_meV_per_atom": 0, "magnetic_order": "none"}, "notes_on_the_results": {"notes": ["The highest energy at which Cs 5p holds most of the states is −7.33 eV, and the next band begins 4.85 eV above that.", "The rest of the states lies in shells that aren't named, such as most elements' outer s, or in no orbital, as between the atoms. At the conduction-band bottom it is so large that the named shells are a poor description. Most metals' empty p shells aren't projected on, so their neighbours' counts and shares take in part of that weight."]}, "run_times": {"this_property": ["Our DFT code, r²SCAN single point with density of states (9 atoms, 7×7×7 k-mesh, 16×16×16 k-mesh for the density of states): 77 s on 16 vCPUs (Intel Xeon)."]}}